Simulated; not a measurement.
{"formula": "MoFe2Pt5", "space_group": "Pbam", "property": "electric field gradients and quadrupole couplings", "method": {"name": "r²SCAN", "program": "dft", "known_error": "These runs use the DFT code's usual PAW data, as the ground state did."}, "notes": ["The gradients are for atoms at rest. Vzz is the tensor's principal value of largest size. A coupling is the size of eQVzz/h, for the isotope's tabulated quadrupole moment Q (Stone, IAEA, INDC(NDS)-0833, 2021). A site's number counts its element's sites in the structure's order.", "Spin–orbit coupling is left out, which can move the gradients at and beside Pt. In our tests it moved some heavy elements' by next to nothing, and Bi's in Bi₂Se₃ by over half.", "The remaining notes are on the crystal's structure and ground state.", "r²SCAN puts the magnetic metals Cr, Fe and Co too low in energy beside many of their compounds, so one that has been made can seem unstable, most of all where that element is among its competing phases.", "r²SCAN can give a metal moments that are too large, or that the real one lacks, and can choose the wrong order."], "caution": "Some of these results are doubtful; see the notes after them.", "values": {"sites": {"Mo": {"Vzz_1e21_V_per_m2": 2.66, "asymmetry": 0.75, "isotope": "95Mo", "quadrupole_coupling_size_MHz": 1.41, "highest_NQR_line_MHz": 0.39}, "Fe": {"Vzz_1e21_V_per_m2": 2.95, "asymmetry": 0.03}, "Pt1": {"Vzz_1e21_V_per_m2": -6.1, "asymmetry": 0.24}, "Pt2": {"Vzz_1e21_V_per_m2": -5.62, "asymmetry": 0.33}, "Pt3": {"Vzz_1e21_V_per_m2": -3.98, "asymmetry": 0.71, "Vzz_axis": "along c"}}}, "structure": {"cell": {"a": 5.481, "b": 11.049, "c": 3.87}, "sites": [["Mo", "2a", 0, 0, 0], ["Fe", "4h", 0.2539, 0.1261, 0.5], ["Pt", "2c", 0, 0.5, 0], ["Pt", "4g", 0.002, 0.2449, 0], ["Pt", "4h", 0.2424, 0.881, 0.5]], "relaxed_in": "r²SCAN", "starting_structure": "a calculated one from the Alexandria database"}, "ground_state": {"method": "r²SCAN", "program": "dft", "energy_above_hull_meV_per_atom": 68, "magnetic_order": "antiferromagnetic"}, "notes_on_the_results": {"notes": ["By Löwdin's projections in the DFT code, Pt1's d orbitals hold 8.96 electrons, and dxy + dx²−y² − (dxz + dyz)/2 − dz² is −0.01, with z along the axis of Vzz; Pt2's d orbitals hold 8.99 electrons, and dxy + dx²−y² − (dxz + dyz)/2 − dz² is +0.03, with z along the axis of Vzz; Pt3's d orbitals hold 8.93 electrons, and dxy + dx²−y² − (dxz + dyz)/2 − dz² is +0.05, with z along the axis of Vzz. These counts move charge from anions to cations, so they compare only between sites with like neighbours, and to about 0.03 electron. A positive imbalance makes Vzz more positive, but uneven p orbitals, which aren't counted, often outweigh it.", "The gradient at Pt1, Pt2 and Pt3 is what is left of large parts that cancel.", "At Mo and Fe, a coarser mesh of k-points may change the gradient by up to a quarter, or by 0.04 × 10²¹ V/m² where it is small.", "We haven't compared a gradient at Pt1, Pt2 and Pt3 with measurement, so the known error doesn't cover it.", "The gradients are those of the magnetic state, whose order, uneven filling of the orbitals or slight distortion can give a site a gradient or an asymmetry that the structure's symmetry forbids. Where it makes a site's atoms differ, the largest is given. Vzz runs from −6.10 to −5.12 at Pt1, from −5.62 to −4.86 at Pt2, from −3.98 to −3.45 at Pt3, from −2.61 to +2.66 at Mo and from +1.72 to +2.95 at Fe. An NQR line leaves out the hyperfine field of that order, which would split it.", "The remaining notes are on the crystal's structure and ground state.", "In its magnetic order, a distortion shifts atoms by up to 0.02 Å, which is averaged out in the structure that is given."]}, "run_times": {"this_property": ["r²SCAN single point with electric field gradients (32 atoms, 216 k-points, spin-polarised): 3.1 min on 16 vCPUs (Intel Xeon).", "r²SCAN single point with electric field gradients on a coarser k-mesh as a check (32 atoms, 140 k-points, spin-polarised): 4.0 min on 16 vCPUs (Intel Xeon).", "r²SCAN single point (32 atoms, 192 k-points, spin-polarised): 3.8 min on 16 vCPUs (Intel Xeon).", "Together these used 2.9 vCPU-hours."]}}